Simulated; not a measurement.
{"formula": "Ac2ZnCoO6", "space_group": "Fm-3m", "property": "magnetocrystalline anisotropy and orbital moments", "method": {"name": "r²SCAN with spin–orbit coupling, by second variation with a local stand-in for r²SCAN's exchange–correlation kernel in the spins' response", "program": "dft", "known_error": "Our tests hardly cover such a crystal, and so don't give its error."}, "notes": ["These values belong to the calculated collinear order, which may well not be the real one, and another order would have others.", "Orbital moments are means over a site's atoms, within atomic spheres, in second variation, and positive where parallel to the atom's spin.", "The finest k-mesh has 600 points, with 137 empty bands and a smearing of 0.05 eV.", "The anisotropy is for 0 K, and includes the dipolar energy. We haven't tested the orbital moments against measurements.", "The remaining notes are on the crystal's structure and ground state.", "In our tests on oxides, the gap in r²SCAN with a U missed measured ones by 0.5 eV on average, and was about as often too wide as too narrow.", "r²SCAN+U can choose the wrong magnetic order, or give one to a crystal that really has none."], "caution": "Some of these results are doubtful; see the notes after them.", "values": {"anisotropy_constant_MJ_per_m3": 0.21, "anisotropy_energy_meV_per_magnetic_atom": 0.16, "easy_axis": "c", "direction_is_clear_of_the_known_error": null, "orbital_moments_μB": {"spins along c": {"Co": -0.003}, "spins along [1 −1 0]": {"Co": 0.028}}}, "structure": {"cell": {"a": 7.844}, "sites": [["Zn", "4a", 0, 0, 0], ["Co", "4b", 0.5, 0.5, 0.5], ["Ac", "8c", 0.25, 0.25, 0.25], ["O", "24e", 0.2594, 0, 0]], "relaxed_in": "r²SCAN+U (U = 2.3 eV on Co)", "starting_structure": "a calculated one from the Alexandria database"}, "ground_state": {"method": "r²SCAN+U", "program": "dft", "energy_above_hull_meV_per_atom": 0, "magnetic_order": "antiferromagnetic"}, "notes_on_the_results": {"notes": ["In the calculated order, spins are opposed in 2/3 of the Co–Co pairs at 5.55 Å and in none at 7.84 Å. The real crystal's pattern can be another.", "These values may be far off, even in sign, since it is an insulator whose Co has 3 of one spin's d orbitals, and 2 of the other's, over 80% full.", "Spin–orbit coupling is added to the collinear state by second variation. In r²SCAN the spin moments within atomic spheres are Co ±0.87, O ±0.03 μB. This calculation leaves out the U, so its moments and gap differ from the ground state's. Without spin–orbit coupling, and on a rough k-mesh, the gap is about 0.6 eV.", "The easiest direction comes out as c. Spins along [1 −1 0] cost 0.161 meV per magnetic atom more, and along [110], the hardest, 0.162. The barrier between the first two is K = 0.213 MJ/m³, to within about 0.005 from the k-points and their smearing. In our tests on insulators semilocal functionals have missed by as much as this K, so which direction is easiest is in some doubt. The order has less symmetry than the crystal, and this is for the domain whose spins are reversed by the shortest step along [011] and kept by that along [110].", "In meV per magnetic atom, the energy along [1 −1 0] less that along c is made of +0.166 from spin–orbit coupling in second variation and −0.005 from the dipolar fields of every atom's moment, an anion's too (without a sample's shape). Half the change in each element's spin–orbit energy is Zn +0.004, Co +0.179, Ac −0.037, O −0.006. That splits what two elements cause together equally between them, and would add up to the first part if second order were exact.", "The DFT code's own check of how the spins respond is poor here, so second variation may be far off a self-consistent result."]}, "run_times": {"this_property": ["r²SCAN single point with force-theorem magnetic anisotropy, 3 runs (20 atoms, spin-polarised): from 64 s (75 k-points) to 4.1 min (75 k-points, 600-point k-mesh for the non-self-consistent bands) on 16 vCPUs (Intel Xeon), summing to 6.3 min.", "pymatgen, Ewald sums of magnetic dipoles: 1 s on 4 vCPUs (AMD EPYC).", "Together these used 1.7 vCPU-hours."]}}